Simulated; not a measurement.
{"formula": "MgZn3Al12", "space_group": "P4/mmm", "property": "relaxed structure and formation energy", "method": {"name": "r²SCAN", "program": "dft", "known_error": "On alloys and other crystals with few anions or none in our tests, it missed measured formation enthalpies by 0.05 eV per atom and volumes by 1.5% on average. Its competing phases and elements may have used any of our builds. Put on one zero, their energies agreed within 0.13 meV per atom in nine of ten, but about one magnetic run in fifty ended in another state."}, "notes": ["A learned potential took the relaxation's first steps, and DFT finished it. No distortion of lower symmetry was looked for, except any that an order of spins or orbitals brings, so the crystal may be unstable against one.", "The hull is built from a list of measured and predicted phases of these elements, in the same method. Most of those were relaxed by a learned potential and then loosely by DFT, which in a few left the potential's cell as it was.", "The states at the Fermi level are averaged over about 0.1 eV.", "A label such as Zn1 counts that element's sites, in the structure's order.", "The formation energy is relative to hcp Mg, hcp Zn and fcc Al.", "Our list of phases has no other structure of this formula, so none was compared."], "structure": {"cell": {"a": 4.004, "c": 16.051}, "sites": [["Mg", "1a", 0, 0, 0], ["Zn", "1b", 0, 0, 0.5], ["Zn", "2g", 0, 0, 0.2532], ["Al", "1c", 0.5, 0.5, 0], ["Al", "1d", 0.5, 0.5, 0.5], ["Al", "2h", 0.5, 0.5, 0.2534], ["Al", "4i", 0, 0.5, 0.1299], ["Al", "4i", 0, 0.5, 0.3768]], "relaxed_in": "r²SCAN", "before_relaxation": {"source": "a calculated one from the Alexandria database", "space_group": "P4/mmm", "cell": {"a": 4.134, "c": 15.606}, "sites": [["Mg", "1a", 0, 0, 0], ["Zn", "1b", 0, 0, 0.5], ["Zn", "2g", 0, 0, 0.2534], ["Al", "1c", 0.5, 0.5, 0], ["Al", "1d", 0.5, 0.5, 0.5], ["Al", "2h", 0.5, 0.5, 0.2544], ["Al", "4i", 0, 0.5, 0.1307], ["Al", "4i", 0, 0.5, 0.3763]]}}, "values": {"formation_energy_eV_per_atom": 0.04, "energy_above_hull_meV_per_atom": 71, "cohesive_energy_eV_per_atom": 3.04, "band_gap_eV": 0.0, "states_at_fermi_level_per_eV_per_atom": 0.38, "unenhanced_sommerfeld_coefficient_mJ_per_K2_per_mol_of_atoms": 0.9, "density_g_per_cm3": 3.51, "volume_Å3_per_atom": 16.08, "magnetic_order": "none", "dimensions_of_bonding": 3, "is_polar": false, "nearest_neighbours_Å": {"Al–Al": 2.81, "Zn–Al": 2.81, "Mg–Al": 2.83}, "neighbours": {"Mg": "12 Al (4 at 2.83 and 8 at 2.89 Å) [cuboctahedron]", "Zn1 and Zn2": "12 Al at 2.81 to 2.83 Å [cuboctahedron]", "Al1": "4 Mg at 2.83 Å and 8 Al at 2.89 Å [cuboctahedron]", "Al2, Al3 and Al5": "8 Al at 2.81 to 2.83 Å and 4 Zn at 2.81 to 2.83 Å [cuboctahedron]", "Al4": "2 Zn at 2.82 Å, 8 Al (2 at 2.82, 4 at 2.83 and 2 at 2.89 Å) and 2 Mg at 2.89 Å [cuboctahedron]"}, "shortest_distances_of_other_pairs_Å": {"Zn–Zn": 3.96}, "lowest_mixture_of_other_formulas": [{"formula": "Al", "share_of_atoms": 0.75}, {"formula": "MgZn2", "space_group": "P6_3/mmc", "share_of_atoms": 0.134, "formation_energy_eV_per_atom": -0.165, "structure_is_from": "the Materials Project"}, {"formula": "Mg2Zn11", "space_group": "Pm-3", "share_of_atoms": 0.116, "formation_energy_eV_per_atom": -0.084, "structure_is_from": "the Materials Project"}], "energy_above_that_mixture_meV_per_atom": 71}, "notes_on_the_results": {"notes": ["No moments survive from a start with parallel spins."]}, "run_times": {"relaxation_and_ground_state": ["The learned potential PET-MAD, first guess at the structure, which DFT may not use (16 atoms): 11 s on 4 vCPUs (AMD EPYC).", "r²SCAN single point, 2 runs (16 atoms): 15 s (243 k-points, light settings) and 20 s (32 k-points, spin-polarised) on 4 vCPUs (Intel Xeon).", "r²SCAN single point, 2 runs (16 atoms): 7 s (243 k-points, spin-polarised, light settings) and 11 s (864 k-points) on 16 vCPUs (AMD EPYC).", "r²SCAN relaxation (16 atoms, 243 k-points, 4 steps): 6 s on 16 vCPUs (AMD EPYC).", "r²SCAN single point with band energies (16 atoms, 196 k-points, bands at 103 k-points): 6 s on 16 vCPUs (AMD EPYC).", "Together these used 11 vCPU-minutes."]}}